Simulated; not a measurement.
{"material": "amorphous SiO₂/largely crystalline HfO₂ with an oxide layer of 75% Ti and 25% Eu", "family": "dipole layers between amorphous silica and largely crystalline hafnia", "design": {"dopant": "Eu", "codopant": "Ti", "share": 75}, "added_cations_1e14_per_cm2": {"Eu": 1.81, "Ti": 5.44}, "method": "Learned potentials made this structure. NEP89 quenched the two films, and PET-MAD relaxed them, and then, with every mass set to 25 u, melted the middle of the stack at 5000 K, held it at 3200 K for 4.5 ps, cooled it to 1400 K in 9 ps and then to 100 K, and relaxed it. r²SCAN in VASP at 420 eV (PAW, Γ point, dipole correction) then relaxed it for up to 12 steps, towards 0.12 eV/Å. Atoms tagged 0 stayed where the potentials put them, and those tagged 2 moved as one body. A threshold shift is the vacuum step of a blank, which is the same stack with a layer of HfO₂, less this stack's. The learned potential is poor for open 4f shells, so it melted Y in place of Eu, and only the DFT relaxation tells the two apart. There Eu is trivalent, with its 4f electrons held in the core, so their levels are left out of the gap. Our DFT code has no PAW file of Eu, Gd or Yb with 4f in the core, so VASP calculated these cells. The undoped ones are our DFT code's.", "check_against_measurements": "This method missed its check: for six elements, differences between mean shifts were 0.32 V off, where 0.25 was allowed and predicting no change gives 0.44. That supports a large change's direction, and not its size. The other quantities are unchecked. No measured shift was compared for Eu. Measured with Ti alone, in other stacks: about +0.25 V for 1 nm of its oxide (Maeng et al., Applied Physics Letters 96, 082905, 2010).", "limits": "There is no silicon channel, gate metal or fixed charge, and the layer was put at the interface by hand. The potentials have no explicit long-range electrostatics. PET-MAD's energies favour large dipoles more than r²SCAN's do, so it probably exaggerates differences between layers. The slab's free faces can set its gap. The melt's height is fixed by an assumed volume for each oxide, which the added thickness mostly repeats.", "note": "This is one small glass. Its step scatters from glass to glass by 0.6 to 1.2 V, depending on the layer, so only the mean of many is a prediction. A state's shares are of its weight inside VASP's PAW spheres, and another division would give other shares.", "zero_of_the_shifts": "The blank only adds HfO₂ to HfO₂, which should shift nothing, yet its vacuum step lies 0.26 ± 0.05 V from that of the stack with no layer, for an unknown cause. So the zero of these shifts is unsure by about that much, and those from the blank were mostly more negative than the measured ones. This layer's mean shift is negative from the blank and positive from the stack with no layer, so the calculation doesn't show which way it moves a threshold.", "threshold_shift_of_all_cells_V": {"mean": -0.197, "standard_error": 0.057, "cells": 125, "mean_from_the_stack_with_no_layer": 0.061}, "r2SCAN": {"vacuum_step_hafnia_less_silica_eV": -1.169, "slab_gap_eV": 3.209, "highest_filled_state_shares": {"O": 0.93, "Si": 0.0, "Hf": 0.05, "Ti": 0.01, "Eu": 0.01}, "lowest_empty_state_shares": {"O": 0.08, "Si": 0.0, "Hf": 0.03, "Ti": 0.88, "Eu": 0.01}, "threshold_shift_V": -0.834, "largest_force_left_eV_per_angstrom": 0.119, "dopants": {"Eu": {"effective_coordination_number": 5.74, "oxygen_bond_angstrom": 2.336, "share_of_its_oxygens_on_Si": 0.23, "share_of_its_oxygens_on_Hf": 0.62}, "Ti": {"effective_coordination_number": 4.25, "oxygen_bond_angstrom": 1.859, "share_of_its_oxygens_on_Si": 0.33, "share_of_its_oxygens_on_Hf": 0.5}}, "Si_O_Si_bridges": 42, "oxygens_on_one_Si": 12, "O_O_bonds": 0}, "structure_from_the_learned_potentials": {"cell_angstrom": [10.5, 10.5, 30.0], "elements": "O O Si O Si Si Si O O O O Si O O O O O O O Si O Si O Si O Si Si O O Si O Si O O O O O Si O O Si O Si Si O O Si O O O O Si Si O O O Si O Si O O O O O O O O Si O Si Si O Hf O O Hf O Hf O O Hf O Hf O O O O O Hf Hf O O Hf O O O O Hf O O Hf O O O O O O O Hf Hf O O O O Hf O Hf O Hf Hf O O Hf Hf Hf O O Hf O O Hf O Hf O O O O Hf O Hf O O O O O Ti Ti O O O O O Eu O O O O Ti Eu O O O Ti Ti O O Ti", "tags": "01110001101101101001010101101101101111000100010111111011000110001001110122111111122221211221121121211211112212212122222112221121222221112211212111111111111111111111111", "positions_angstrom": [[1.367, 3.552, 9.374], [1.363, 4.254, 12.031], [7.39, 5.832, 10.751], [4.064, 0.152, 12.129], [2.68, 0.043, 7.579], [1.785, 3.06, 7.878], [7.221, 2.867, 6.263], [5.316, 8.554, 13.227], [8.866, 8.875, 11.187], [1.906, 1.447, 7.811], [6.546, 10.117, 11.722], [3.265, 6.309, 14.265], [5.672, 4.278, 8.966], [5.759, 0.573, 14.06], [4.265, 6.305, 12.967], [3.459, 10.0, 8.925], [8.695, 4.214, 20.902], [0.466, 3.497, 6.952], [2.461, 7.602, 8.904], [2.2, 8.78, 15.499], [6.526, 1.433, 5.861], [0.687, 7.54, 13.454], [8.234, 2.994, 7.615], [7.813, 10.056, 10.788], [9.153, 5.465, 6.885], [4.989, 7.445, 12.06], [9.578, 1.045, 12.296], [6.089, 9.77, 7.095], [8.576, 0.957, 11.02], [5.424, 10.116, 12.832], [8.081, 5.749, 9.203], [10.479, 9.127, 11.175], [2.523, 2.076, 11.114], [5.876, 3.805, 6.476], [9.814, 1.641, 16.292], [0.65, 7.84, 11.873], [6.335, 7.044, 11.2], [2.194, 3.634, 10.772], [10.291, 7.312, 8.198], [7.688, 7.738, 7.673], [4.943, 3.433, 7.786], [8.926, 0.574, 13.707], [8.811, 6.591, 8.006], [9.366, 3.856, 6.733], [3.839, 0.305, 6.431], [3.912, 8.115, 11.033], [5.399, 0.698, 6.828], [3.635, 4.435, 10.642], [9.995, 2.582, 12.313], [7.221, 5.651, 14.736], [1.707, 6.328, 13.766], [0.473, 3.512, 13.183], [5.198, 3.907, 10.512], [5.242, 8.067, 8.885], [6.475, 4.568, 11.23], [5.112, 2.392, 11.098], [3.756, 8.474, 9.457], [8.5, 3.417, 5.343], [6.584, 8.789, 8.263], [2.671, 10.303, 15.653], [8.562, 5.825, 11.883], [1.533, 9.385, 7.282], [3.312, 3.668, 7.576], [7.314, 9.8, 9.312], [1.254, 8.225, 16.702], [0.505, 9.265, 9.675], [5.182, 1.82, 8.018], [6.028, 1.442, 15.412], [3.722, 2.345, 13.435], [3.865, 1.749, 11.956], [1.046, 8.33, 8.461], [0.294, 0.006, 11.975], [8.54, 9.688, 23.122], [5.042, 0.624, 24.65], [5.247, 4.823, 17.107], [8.59, 0.36, 19.488], [10.281, 9.318, 18.928], [5.094, 5.468, 19.284], [8.616, 9.42, 21.047], [5.075, 9.418, 20.78], [10.292, 2.88, 20.546], [10.288, 5.556, 22.841], [1.536, 4.437, 23.127], [3.29, 0.3, 22.838], [3.288, 5.548, 22.832], [7.394, 9.309, 18.931], [10.29, 0.305, 22.83], [3.046, 9.371, 19.175], [1.622, 5.491, 19.291], [6.79, 7.024, 24.223], [1.538, 0.622, 24.651], [1.556, 6.923, 20.82], [1.489, 0.242, 19.479], [1.536, 3.064, 24.601], [10.317, 1.392, 19.049], [2.261, 2.838, 16.649], [5.035, 3.066, 24.605], [8.641, 5.448, 18.902], [3.288, 3.022, 22.645], [6.308, 7.015, 18.656], [6.852, 2.812, 20.471], [8.537, 5.876, 24.657], [4.639, 1.847, 16.088], [1.546, 4.203, 20.904], [5.102, 6.849, 20.85], [1.343, 9.469, 21.038], [10.289, 8.279, 22.644], [6.789, 8.277, 22.64], [6.79, 8.063, 20.446], [10.29, 7.026, 24.229], [5.039, 5.874, 24.646], [8.489, 6.889, 20.427], [10.29, 3.029, 22.643], [8.596, 1.682, 21.001], [3.29, 7.021, 24.22], [3.289, 8.274, 22.636], [10.291, 1.772, 24.225], [6.791, 0.305, 22.833], [6.79, 1.77, 24.228], [3.372, 2.738, 20.485], [1.576, 1.683, 20.873], [8.54, 0.623, 24.651], [1.539, 9.688, 23.122], [3.29, 1.771, 24.229], [10.277, 8.005, 20.593], [4.994, 4.144, 20.949], [8.539, 8.318, 24.596], [3.355, 7.941, 20.55], [5.038, 8.316, 24.594], [8.541, 3.064, 24.598], [5.039, 4.433, 23.126], [6.79, 5.552, 22.835], [8.54, 4.44, 23.128], [5.083, 1.635, 20.462], [8.613, 7.005, 17.38], [8.411, 4.425, 16.96], [1.542, 8.316, 24.595], [5.041, 9.687, 23.122], [6.827, 2.853, 15.212], [2.885, 1.688, 15.117], [1.541, 5.875, 24.652], [9.092, 9.296, 16.366], [6.784, 3.026, 22.647], [3.366, 4.094, 18.892], [5.16, 9.878, 17.716], [4.596, 0.061, 19.189], [6.817, 4.442, 16.105], [1.185, 2.688, 14.36], [10.338, 4.17, 18.83], [3.496, 4.97, 15.119], [3.139, 1.314, 18.925], [9.976, 4.471, 14.12], [6.814, 8.583, 17.08], [7.091, 0.427, 16.145], [0.026, 6.748, 18.879], [1.702, 5.247, 17.17], [1.216, 8.859, 14.2], [8.864, 0.426, 15.533], [0.08, 3.64, 16.448], [3.391, 7.68, 15.193], [7.177, 1.59, 18.911], [9.703, 7.21, 14.046], [3.248, 4.359, 16.87], [10.092, 8.11, 17.446], [6.884, 4.421, 19.194], [3.337, 6.591, 19.001], [8.705, 5.761, 13.681]]}, "structure_after_r2SCAN": {"cell_angstrom": [10.5, 10.5, 30.0], "elements": "O O Si O Si Si Si O O O O Si O O O O O O O Si O Si O Si O Si Si O O Si O Si O O O O O Si O O Si O Si Si O O Si O O O O Si Si O O O Si O Si O O O O O O O O Si O Si Si O Hf O O Hf O Hf O O Hf O Hf O O O O O Hf Hf O O Hf O O O O Hf O O Hf O O O O O O O Hf Hf O O O O Hf O Hf O Hf Hf O O Hf Hf Hf O O Hf O O Hf O Hf O O O O Hf O Hf O O O O O Ti Ti O O O O O Eu O O O O Ti Eu O O O Ti Ti O O Ti", "tags": "01110001101101101001010101101101101111000100010111111011000110001001110122111111122221211221121121211211112212212122222112221121222221112211212111111111111111111111111", "positions_angstrom": [[1.367, 3.552, 9.374], [1.426, 4.378, 11.985], [7.453, 5.91, 10.766], [4.21, 0.272, 12.185], [2.68, 0.043, 7.579], [1.785, 3.06, 7.878], [7.221, 2.867, 6.263], [5.516, 8.701, 13.169], [8.935, 8.904, 11.206], [1.906, 1.447, 7.811], [6.717, 10.356, 11.726], [3.573, 6.405, 14.274], [5.672, 4.278, 8.966], [5.961, 0.725, 14.089], [4.507, 6.405, 12.934], [3.459, 10.0, 8.925], [9.244, 4.552, 20.92], [0.466, 3.497, 6.952], [2.461, 7.602, 8.904], [2.589, 8.967, 15.373], [6.526, 1.433, 5.861], [0.978, 7.591, 13.452], [8.234, 2.994, 7.615], [7.93, 10.117, 10.747], [9.153, 5.465, 6.885], [5.136, 7.588, 12.027], [9.765, 1.053, 12.26], [6.089, 9.77, 7.095], [8.814, 0.967, 10.931], [5.608, 10.28, 12.846], [8.081, 5.749, 9.203], [10.562, 9.103, 11.198], [2.6, 2.153, 11.16], [5.876, 3.805, 6.476], [10.136, 1.892, 16.26], [0.784, 7.819, 11.863], [6.463, 7.187, 11.147], [2.235, 3.693, 10.754], [10.291, 7.312, 8.198], [7.688, 7.738, 7.673], [4.943, 3.433, 7.786], [9.094, 0.626, 13.676], [8.811, 6.591, 8.006], [9.366, 3.856, 6.733], [3.839, 0.305, 6.431], [3.976, 8.192, 11.042], [5.399, 0.698, 6.828], [3.668, 4.495, 10.612], [10.248, 2.564, 12.357], [7.508, 5.896, 14.801], [1.992, 6.378, 13.816], [0.649, 3.597, 13.19], [5.234, 3.987, 10.51], [5.242, 8.067, 8.885], [6.477, 4.696, 11.237], [5.198, 2.455, 11.028], [3.756, 8.474, 9.457], [8.5, 3.417, 5.343], [6.584, 8.789, 8.263], [3.067, 10.499, 15.452], [8.648, 5.902, 11.876], [1.533, 9.385, 7.282], [3.312, 3.668, 7.576], [7.314, 9.8, 9.312], [1.698, 8.518, 16.65], [0.505, 9.265, 9.675], [5.182, 1.82, 8.018], [6.355, 1.654, 15.376], [3.962, 2.542, 13.391], [3.985, 1.852, 11.946], [1.046, 8.33, 8.461], [0.447, -0.035, 11.99], [9.103, 10.036, 23.11], [5.605, 0.972, 24.637], [5.71, 5.045, 17.16], [9.142, 0.678, 19.466], [10.824, 9.66, 18.926], [5.624, 5.768, 19.315], [9.173, 9.766, 21.039], [5.648, 9.742, 20.801], [10.828, 3.217, 20.548], [10.85, 5.904, 22.828], [2.098, 4.785, 23.114], [3.853, 0.648, 22.825], [3.851, 5.895, 22.819], [7.952, 9.6, 18.924], [10.853, 0.653, 22.817], [3.586, 9.705, 19.238], [2.157, 5.829, 19.299], [7.352, 7.371, 24.21], [2.1, 0.97, 24.638], [2.114, 7.271, 20.81], [2.034, 0.592, 19.499], [2.098, 3.412, 24.588], [10.868, 1.737, 19.043], [2.623, 3.023, 16.688], [5.597, 3.414, 24.592], [9.128, 5.767, 18.946], [3.85, 3.37, 22.632], [6.898, 7.256, 18.694], [7.395, 3.106, 20.487], [9.1, 6.224, 24.644], [4.979, 2.143, 16.051], [2.083, 4.547, 20.901], [5.667, 7.182, 20.848], [1.864, 9.824, 21.04], [10.851, 8.627, 22.631], [7.351, 8.625, 22.627], [7.358, 8.39, 20.456], [10.852, 7.374, 24.216], [5.602, 6.222, 24.633], [9.051, 7.237, 20.426], [10.853, 3.377, 22.63], [9.15, 2.012, 20.972], [3.852, 7.369, 24.206], [3.852, 8.621, 22.623], [10.853, 2.12, 24.212], [7.353, 0.652, 22.82], [7.353, 2.118, 24.215], [3.907, 3.065, 20.512], [2.111, 2.029, 20.877], [9.103, 0.97, 24.638], [2.102, 10.035, 23.109], [3.852, 2.118, 24.216], [10.843, 8.354, 20.596], [5.512, 4.477, 20.958], [9.101, 8.666, 24.583], [3.921, 8.254, 20.566], [5.601, 8.663, 24.581], [9.104, 3.412, 24.585], [5.601, 4.78, 23.113], [7.353, 5.9, 22.822], [9.102, 4.787, 23.115], [5.623, 1.971, 20.511], [9.159, 7.242, 17.387], [8.797, 4.675, 17.004], [2.104, 8.664, 24.582], [5.603, 10.034, 23.109], [7.211, 3.036, 15.174], [3.215, 1.927, 15.103], [2.104, 6.223, 24.639], [9.514, 9.564, 16.388], [7.347, 3.373, 22.634], [3.874, 4.387, 18.918], [5.656, 10.165, 17.75], [5.145, 0.387, 19.237], [7.215, 4.618, 16.138], [1.495, 2.91, 14.372], [10.826, 4.516, 18.85], [3.915, 5.095, 15.135], [3.691, 1.644, 18.96], [10.134, 4.554, 14.086], [7.288, 8.799, 17.056], [7.423, 0.64, 16.104], [0.575, 7.09, 18.896], [2.239, 5.506, 17.202], [1.584, 8.932, 14.093], [9.195, 0.643, 15.516], [0.471, 3.894, 16.491], [3.733, 7.808, 15.135], [7.698, 1.883, 18.924], [9.998, 7.302, 14.079], [3.715, 4.508, 16.915], [10.585, 8.405, 17.479], [7.406, 4.716, 19.248], [3.89, 6.896, 19.031], [8.924, 5.905, 13.673]]}, "run_times": ["melt and quench of 2 cells with the learned potential PET-MAD, 64 runs (167 atoms): 2,162 to 5,588 s each on 4 vCPUs (AMD EPYC, Intel Xeon).", "r²SCAN relaxation in VASP, 128 runs (167 atoms): 905 to 18,581 s each on 16 vCPUs (AMD EPYC, Intel Xeon).", "HSE06 single point in VASP, 4 runs (167 atoms): 1,545 to 2,309 s each on 16 vCPUs (AMD EPYC)."]}